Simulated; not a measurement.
{"formula": "CuBS2", "space_group": "P2_1", "property": "spontaneous polarisation and its reversal", "method": {"name": "r²SCAN, by the Berry phase along a path from a relaxed non-polar structure, at 0 K", "program": "The DFT code, with our own scripts for that structure, the path, the branch and the barrier", "known_error": "The error of these figures isn't known, since our tests against measurement counted no such run."}, "notes": ["Of six far references that were found, DFT was given only the one that a learned potential, PET-OMat, chose after relaxing each itself. No value here is the potential's.", "References were sought only in the crystal's primitive cell. An antipolar order that needs a larger cell wasn't tried, and could lie far lower, even below the crystal.", "The search can miss a real ferroelectric, as in our tests it did NaNO₂, which reverses by turning its groups.", "The remaining notes are on the crystal's structure and ground state.", "r²SCAN puts Cu's and Ag's filled d levels too high, so such a compound's gap is typically 0.6 to 1.1 eV too narrow, and can close."], "caution": "Some of these results are doubtful; see the notes after them.", "values": {"spontaneous_polarisation_μC_per_cm2": null, "switching_barrier_upper_bound_meV_per_atom": null, "polar_well_depth_upper_bound_meV_per_atom": null, "ideal_switching_field_upper_bound_MV_per_cm": null}, "structure": {"cell": {"a": 3.927, "b": 4.74, "c": 6.786, "beta": 91.99}, "sites": [["Cu", "2a", 0.2232, 0, 0.1465], ["B", "2a", 0.0788, 0.1446, 0.63], ["S", "2a", 0.1968, 0.3287, 0.3977], ["S", "2a", 0.2686, 0.2554, 0.8613]], "relaxed_in": "r²SCAN", "starting_structure": "a calculated one from the Alexandria database"}, "ground_state": {"method": "r²SCAN", "program": "dft", "energy_above_hull_meV_per_atom": 68, "magnetic_order": "none"}, "notes_on_the_results": {"notes": ["This run failed a check, so its figures are only in these notes, as calculated, and aren't given as values. The route that was found is so long and so high that it says little of the crystal's own polarisation.", "The polarisation came out as 6.8 μC/cm², along +b. The polarisation is the change from the reference, a non-polar structure halfway to the reversed crystal, on the one branch that the Berry phase follows over 10 points of a path from there to the crystal, which are interpolated and not relaxed. It is the charge that this route carries, and one that moves other atoms, or turns whole molecules, can give another size or the opposite sign.", "Relaxed with its symmetry held, the reference has space group C222_1, and came out 188 meV per atom above the crystal.", "With its own axes and origin, it has a = 8.469 Å, b = 8.591 Å and c = 3.724 Å, with Cu at 4a (0.183, 0, 0), B at 4b (0, 0.6291, 0.25), S at 4a (0.643, 0, 0) and S at 4b (0, 0.8304, 0.25).", "From the reference to the crystal, the crystal's sites move along the polarisation by Cu +0.39, B −0.11, S1 −0.42 and S2 +0.42 Å, measured from the mean of the S atoms. The largest shift in any direction is 0.59 Å, of Cu.", "Barrier to reversal: 188 meV per atom, since the reference is the top of the path. Another route could be easier.", "No switching field is given, since the polarisation, as interpolated over 8 even steps, grows only slowly along part of the path, or falls there.", "The path has a gap at every point that was calculated, and the reference's is 0.91 eV.", "The search found only far references, which take a large shear, or a shift of over 1.2 Å for some atom or 0.56 Å as a root mean square. A real crystal may well not switch by so long a route.", "The remaining notes are on the crystal's structure and ground state.", "The crystal lies 68 meV per atom above another structure of this formula, one from the Materials Project in space group I-42d."]}, "run_times": {"this_property": ["The learned potential PET-OMat, screening of polarisation-switching paths (8 atoms, 6 paths): 29 s on 4 vCPUs (Intel Xeon).", "r²SCAN relaxation, 2 runs (8 atoms): 11 s (128 k-points, 2 steps) and 12 s (72 k-points, 9 steps) on 4 vCPUs (Intel Xeon).", "r²SCAN single point (8 atoms, 252 k-points): 28 s on 4 vCPUs (Intel Xeon).", "r²SCAN single point with band energies, 2 runs (8 atoms, 168 k-points): 9 s (bands at 18 k-points) and 20 s (bands at 172 k-points) on 4 vCPUs (Intel Xeon).", "r²SCAN single point with Berry-phase polarisation (8 atoms, 810 k-points): 46 s on 4 vCPUs (Intel Xeon).", "r²SCAN single point with Berry-phase polarisation, 9 runs (8 atoms, 810 k-points): 9 to 18 s each on 16 vCPUs, summing to 1.7 min.", "Together these used 37 vCPU-minutes."]}}